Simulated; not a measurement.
{"film": "borosilicate glass with four B to 15 Si", "guest": "Co", "charge": "0", "method": "Plane-wave PAW DFT in our DFT code, at Γ, in fixed periodic cells with one added atom of the guest. Many starts were proposed by a learned potential, and r²SCAN found every structure here, with a cutoff of 330 eV, coarse grids and a held total spin. Energies are single points at those structures, with a free spin and the program's search for lower electronic states, in r²SCAN, r²SCAN+rVV10 and PBEsol at 570 eV, and in HSE06 and DD-PBE0 at 510 eV. (The cutoffs are smooth, and the program's warnings quote their upper ends, 10% higher.) Another method may prefer another site, spin or path than r²SCAN's. DD-PBE0 is PBE0 with 1/ε∞ of exact exchange, here 0.47. A full shell with a wide gap was tested for a magnetic state only in r²SCAN. There is no spin–orbit coupling, and no thermal or zero-point term. A cell's highest filled and lowest empty Kohn–Sham levels are given where they lie at the guest, shifted for its images, which can put them outside the gap.", "cells": "The film is modelled by 5 periodic cells, with no surface, which were chosen from 12 for a low energy and a wide gap. Each was built from chosen groups, with no dangling bond, by Wooten, Winer and Weaire's bond switching on our own rough springs, at a chosen 2.12 g/cm³, so its chemistry is assumed, and a deposited film has more defects. The learned potential PET-MAD-S 1.6 then relaxed each, with or without a brief anneal, and kept whichever of 40 or more local disturbances lowered it, and r²SCAN+rVV10 relaxed it to zero stress. This record uses 2 of them.", "check_against_measurements": "This film and charge haven't been checked. In the method's main check, which it missed, singly charged ions' barriers in SiO₂ and As₂Se₃ were about a quarter too low. Six looser comparisons were from 56% too low to 31% too high, and four disputed or doubtful measurements were missed by factors of 2 to 9.", "known_errors": "Cells' barriers scatter by a median 21% of their mean. A missed chain leaves a barrier too high, and a missed site too low. Searched twice as hard from another seed, 11 barriers under 2.8 eV moved by a mean of 7% (37% at worst). Higher ones are usually too high: 11 moved by a mean of 12% (39% at worst), mostly downwards. The RPA, at r²SCAN's structures, differed from 113 full shells' barriers by a mean of 4%, and VASP's r²SCAN from 14 barriers by 1%. In cells four times as large, 9 barriers at charge +1 moved by a mean of 1.4%, and 3 other saddles weren't found again. Real films have rarer and deeper traps, and other defects, than a few small cells do.", "film_alone": {"atoms_in_a_cell": {"Si": 30, "B": 8, "O": 72}, "density_g_per_cm3": 2.11, "r²SCAN_permittivity_at_Γ_as_a_median_of_three_cells": {"static": 3.62, "optical": 2.11}, "gap_at_Γ_eV": {"r²SCAN": 6.36, "r²SCAN+rVV10": 6.22, "PBEsol": 5.68, "HSE06": 7.48, "DD-PBE0": 10.54}}, "definitions": "A cell's barrier is the highest top on the lowest chain of hops found that takes the guest from its lowest site to a site at least 10 Å away, and counts from the lowest site. The search, in r²SCAN, pulled the guest from the low sites in many directions, ran elastic bands between some of them, converged the saddles that mattered, and relaxed to both sides of each. The other methods were run only at the first site and r²SCAN's one or two highest tops, so they can miss their own highest. It's that atom's own barrier, with no field and no other defect. The charge is the whole cell's, and the barrier has no correction for its images. The film's strain energy is that of its atoms as they stand, with the guest taken away, over the untouched film. Its lasting change compares the last site with the first, each emptied and relaxed. Two of the film's atoms count as bonded up to 0.33 Å over their covalent radii's sum, unless both are Si, Ge, B or P and they share two or more N, O or C neighbours. A bond is listed as broken or made only if their distance also changes by over 0.5 Å, and a metal's contacts with metals, Si or Ge aren't listed.", "this_charge's_mean_energy_over_the_stablest_at_mid-gap_eV": {"r²SCAN": 0.83, "HSE06": 1.31}, "mean_barrier_eV": {"r²SCAN": 1.26, "r²SCAN+rVV10": 1.24, "PBEsol": 1.49, "HSE06": 1.31, "DD-PBE0": 1.39}, "methods_spread_percent_of_r²SCAN's": 20, "methods_agree_on_the_cells'_order": false, "rates": {"about": "log₁₀ of the rate a second of such a move, from each method's mean barrier, with an assumed prefactor of 10¹³ a second, no field, and the film and the charge unchanged. An error of 0.2 eV is 1.5 powers of ten at 400 °C.", "100 °C": {"r²SCAN": -4.0, "r²SCAN+rVV10": -3.7, "PBEsol": -7.1, "HSE06": -4.7, "DD-PBE0": -5.8, "r²SCAN's_slowest_and_fastest_cells": [-6.8, -1.2]}, "400 °C": {"r²SCAN": 3.6, "r²SCAN+rVV10": 3.7, "PBEsol": 1.8, "HSE06": 3.2, "DD-PBE0": 2.6, "r²SCAN's_slowest_and_fastest_cells": [2.0, 5.1]}}, "by_cell": {"cell 1": {"search": "90 pulls and 24 bands met 51 sites and 5 converged saddles, in 5,698 force calls, of which the last 3,526 gained little or nothing.", "barrier_eV": {"r²SCAN": 1.47, "r²SCAN+rVV10": 1.43, "PBEsol": 1.38, "HSE06": 1.69, "DD-PBE0": 2.05}, "r²SCAN": {"lowest_site": {"film's_bonds_changed": {"broken": {"Si–O": 1}}, "neighbours_Å": "O 1.82, O 2.20, O 2.22, Si 2.35", "guest's_Bader_charge_e": 0.9, "cell's_moment_μB": 3.0, "guest's_Hirshfeld_moment_μB": 2.6, "highest_filled_level": {"over_the_film's_valence_edge_eV": 2.23, "share_on_the_guest": 0.36}, "lowest_empty_level": {"over_the_film's_valence_edge_eV": 4.28, "share_on_the_guest": 0.77}, "film's_strain_energy_eV": 6.38, "atoms_within_3.6_Å_of_the_guest_xyz": "O 0.42 -1.75 -0.25; O -0.87 0.47 -1.97; O -2.13 0.62 -0.04; Si 1.29 1.31 1.47; B -2.11 0.76 -1.41; Si 1.25 -2.73 0.70; Si -2.60 1.70 1.15; O 1.42 0.72 2.99; O 0.69 2.83 1.75; O 2.83 1.64 0.98; O -1.60 2.94 0.99; O 0.83 -2.60 2.27; Si -0.27 1.18 -3.36"}, "highest_top": {"distance_from_the_lowest_site_Å": 1.9, "film's_bonds_changed_since_then": {"made": {"Si–O": 1}}, "neighbours_Å": "O 2.17, O 2.49, B 2.51, Si 2.59", "guest's_Bader_charge_e": 0.35, "cell's_moment_μB": 3.0, "guest's_Hirshfeld_moment_μB": 2.43, "highest_filled_level": {"over_the_film's_valence_edge_eV": 3.68, "share_on_the_guest": 0.48}, "lowest_empty_level": {"over_the_film's_valence_edge_eV": 5.2, "share_on_the_guest": 0.43}, "film's_strain_energy_eV": 1.28, "atoms_within_3.6_Å_of_the_guest_xyz": "O -1.13 -1.16 -1.45; O 0.52 -2.04 1.32; B -0.75 1.28 2.02; Si 0.99 -0.75 2.27; B -2.40 -0.90 -0.90; O -2.55 -1.05 0.44; O -0.14 0.27 2.81; O 2.31 0.00 1.64; O 2.64 -0.77 -0.79; Si -0.52 -0.48 -2.84; O -2.12 1.17 1.76; O -0.81 1.10 -2.70; O 1.06 -0.81 -2.86; O -0.25 2.57 2.17; Si -3.06 -0.13 1.71; Si 3.44 -0.52 0.60"}, "hops": [{"top_eV": 1.47, "neighbours_at_the_top_Å": "O 2.17, O 2.49, B 2.51, Si 2.59", "next_site_eV": 0.72, "neighbours_there_Å": "B 2.13, O 2.26, O 2.48", "guest_moves_Å": 3.9, "film's_largest_move_Å": 1.7, "lesser_sites_passed": 2}, {"top_eV": 0.99, "neighbours_at_the_top_Å": "O 2.37", "next_site_eV": 0.71, "neighbours_there_Å": "O 2.12, B 2.13", "guest_moves_Å": 4.6, "film's_largest_move_Å": 0.4, "lesser_sites_passed": 2}, {"top_eV": 1.06, "top_is": "the highest point of a pull or a band, as no saddle converged", "neighbours_at_the_top_Å": "O 2.51", "next_site_eV": 0.92, "neighbours_there_Å": "O 2.25", "guest_moves_Å": 4.9, "film's_largest_move_Å": 0.2, "lesser_sites_passed": 2}], "film's_bonds_changed_at_the_end": {"made": {"Si–O": 1}}, "lasting_change_in_the_film_eV": 0.0}}, "cell 2": {"search": "105 pulls and 5 bands met 88 sites and 16 converged saddles, in 7,727 force calls, of which the last 4,186 gained little or nothing.", "barrier_eV": {"r²SCAN": 1.05, "r²SCAN+rVV10": 1.04, "PBEsol": 1.6, "HSE06": 0.93, "DD-PBE0": 0.74}, "r²SCAN": {"lowest_site": {"film's_bonds_changed": {"broken": {"Si–O": 1}}, "neighbours_Å": "O 1.77, O 2.03, Si 2.14, O 2.23", "guest's_Bader_charge_e": 0.53, "cell's_moment_μB": 1.0, "guest's_Hirshfeld_moment_μB": 1.07, "highest_filled_level": {"over_the_film's_valence_edge_eV": 3.28, "share_on_the_guest": 0.87}, "lowest_empty_level": {"over_the_film's_valence_edge_eV": 5.55, "share_on_the_guest": 0.5}, "film's_strain_energy_eV": 5.44, "atoms_within_3.6_Å_of_the_guest_xyz": "O -0.84 -0.35 -1.52; O 1.24 0.56 1.51; Si -0.88 1.93 0.29; O 0.70 -2.11 -0.20; B 0.57 1.48 2.37; O -0.47 -1.81 2.19; O -0.41 2.27 1.88; Si 0.33 -2.84 1.22; O -0.13 3.04 -0.67; Si -1.85 0.16 -2.62; Si 2.89 0.34 1.43; O 3.21 0.54 -0.12; O -2.48 2.31 0.20; Si 1.89 -2.58 -1.25; O 2.21 -1.45 -2.33"}, "highest_top": {"distance_from_the_lowest_site_Å": 7.6, "film's_bonds_changed_since_then": {"made": {"Si–O": 1}}, "neighbours_Å": "O 2.09, O 2.18, B 2.31", "guest's_Bader_charge_e": 0.28, "cell's_moment_μB": 3.0, "guest's_Hirshfeld_moment_μB": 2.62, "highest_filled_level": {"over_the_film's_valence_edge_eV": 4.39, "share_on_the_guest": 0.58}, "lowest_empty_level": {"over_the_film's_valence_edge_eV": 5.57, "share_on_the_guest": 0.54}, "film's_strain_energy_eV": 0.46, "atoms_within_3.6_Å_of_the_guest_xyz": "O 1.56 -0.86 -1.09; O -1.68 0.30 -1.36; B 1.57 0.46 -1.62; O -0.78 -1.76 -2.15; B -1.81 -0.89 -2.06; O 2.28 1.48 -1.00; Si 0.77 -2.12 -1.83; O 0.32 2.95 0.06; Si 1.90 2.57 0.13; Si -2.93 1.28 -0.87; O 1.38 0.50 -2.98; O -2.27 2.44 0.02; Si -1.07 3.15 0.84; O 2.36 2.04 1.58"}, "hops": [{"top_eV": 1.04, "neighbours_at_the_top_Å": "O 2.17, O 2.22, Si 2.47", "next_site_eV": 0.73, "neighbours_there_Å": "O 2.23, O 2.45", "guest_moves_Å": 2.7, "film's_largest_move_Å": 1.2}, {"top_eV": 0.87, "neighbours_at_the_top_Å": "O 2.10", "next_site_eV": 0.35, "neighbours_there_Å": "O 1.91, O 1.99, B 2.01", "guest_moves_Å": 3.3, "film's_largest_move_Å": 0.7, "lesser_sites_passed": 1}, {"top_eV": 0.51, "neighbours_at_the_top_Å": "O 1.99, B 2.01, O 2.15", "next_site_eV": 0.28, "neighbours_there_Å": "O 1.90, O 1.95, B 2.01", "guest_moves_Å": 1.4, "film's_largest_move_Å": 1.0}, {"top_eV": 0.73, "neighbours_at_the_top_Å": "O 1.93, B 1.96, O 2.04", "next_site_eV": 0.31, "neighbours_there_Å": "O 1.86, O 1.90, B 2.00", "guest_moves_Å": 1.9, "film's_largest_move_Å": 1.1, "lesser_sites_passed": 1}, {"top_eV": 0.97, "neighbours_at_the_top_Å": "O 1.93, O 1.95, B 2.02, O 2.50", "next_site_eV": 0.8, "neighbours_there_Å": "B 1.94, O 2.02, O 2.04, O 2.10", "guest_moves_Å": 2.2, "film's_largest_move_Å": 0.5, "lesser_sites_passed": 1}, {"top_eV": 1.05, "neighbours_at_the_top_Å": "O 2.09, O 2.18, B 2.31", "next_site_eV": 0.5, "neighbours_there_Å": "B 2.00, O 2.01, O 2.03", "guest_moves_Å": 5.5, "film's_largest_move_Å": 0.6, "lesser_sites_passed": 2}], "film's_bonds_changed_at_the_end": {"made": {"Si–O": 1}}, "lasting_change_in_the_film_eV": 0.0}}}, "doubts": ["Some of these results are doubtful; see the notes after them."], "notes_on_the_results": {"doubts": ["At the highest top in cell 2, the state in r²SCAN, r²SCAN+rVV10, HSE06 and DD-PBE0 has a moment of about 3 μB, but the structure was found with 1.", "At the highest top in cell 2, the program questions the state or energy in PBEsol (changed_orbitals).", "In cell 2 the single points put the barrier far from the search's own, so an electronic state probably differs."]}, "run_times": ["further relaxations at one charge, in r²SCAN at the searches' cutoff, in our DFT code (111 atoms): 430 s on one H100.", "a stretch of the search for hops, in r²SCAN at the searches' cutoff, in our DFT code, 2 runs (111 atoms): 2,604 to 2,858 s each on one H100.", "single points in r²SCAN, with the search for lower states, in our DFT code, 5 runs (110 to 111 atoms): 208 to 2,389 s each on 8 vCPUs (AMD EPYC, Intel Xeon).", "single points in r²SCAN, then r²SCAN+rVV10, then PBEsol, with the search for lower states, in our DFT code, 5 runs (111 atoms): 449 to 2,923 s each on 8 vCPUs (Intel Xeon).", "single points in HSE06, then DD-PBE0, with the search for lower states, in our DFT code, 2 runs (111 atoms): 2,114 to 2,483 s each on 16 vCPUs (AMD EPYC, Intel Xeon).", "relaxations of the film with the guest taken out, in r²SCAN at the searches' cutoff, in our DFT code, 2 runs (110 atoms): 425 to 1,244 s each on 4 vCPUs (Intel Xeon).", "further relaxations at one charge, in r²SCAN at the searches' cutoff, in our DFT code (111 atoms): 9,430 s on 16 vCPUs (Intel Xeon).", "single points in HSE06, then DD-PBE0, with the search for lower states, in our DFT code, 3 runs (111 atoms): 61 to 66 s each on one H100."]}